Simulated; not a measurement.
{"formula": "C22H18", "space_group": "P-1", "property": "spin–orbit splittings at the band edges", "method": {"name": "r²SCAN with spin–orbit coupling", "program": "dft", "known_error": "In our tests on 11 semiconductors with no atom heavier than tellurium, r²SCAN's split-off energies were typically 5% under the measured ones (in Carrier and Wei, arXiv:cond-mat/0403409), while its gaps are usually too narrow, and its spin splittings have had only one test against measurement (Sakano et al., arXiv:1205.3005)."}, "notes": ["The bands, and so the gap, were made self-consistent with spin–orbit coupling, with no atom moved.", "The crystal has an inversion, which with time reversal keeps every level twofold, so no band's spins are split.", "Coordinates of k are in the reciprocal axes of the conventional cell.", "The remaining notes are on the crystal's structure and ground state.", "In a crystal of molecules, the gap in r²SCAN+rVV10 was typically 35 to 45% narrower than by G₀W₀ in our tests."], "values": {"r²SCAN_gap_without_the_coupling_eV": 3.71, "r²SCAN_gap_with_the_coupling_eV": 3.71, "valence_top_at": "Γ", "conduction_bottom_at": "zone-boundary point k = (0, 0, 0.5)", "valence_spin_splitting_meV": 0, "valence_spin_splitting_coefficient_α_eV_Å": 0, "conduction_spin_splitting_meV": 0, "conduction_spin_splitting_coefficient_α_eV_Å": 0}, "structure": {"cell": {"a": 5.32, "b": 5.711, "c": 12.046, "alpha": 87.65, "beta": 76.59, "gamma": 66.63}, "sites": [["C", "2i", 0.0449, -0.0028, 0.3273], ["C", "2i", 0.0569, 0.3657, 0.2664], ["C", "2i", 0.0344, 0.7352, 0.6146], ["C", "2i", 0.0697, 0.0514, 0.1], ["C", "2i", 0.1071, 0.7518, 0.9538], ["C", "2i", 0.1363, 0.0993, 0.2067], ["C", "2i", 0.1771, 0.8023, 0.0516], ["C", "2i", 0.2723, 0.1766, 0.4026], ["C", "2i", 0.3515, 0.9086, 0.3441], ["C", "2i", 0.3644, 0.2757, 0.2833], ["C", "2i", 0.4435, 0.0081, 0.2251], ["H", "2i", 0.0608, 0.4508, 0.7646], ["H", "2i", 0.084, 0.1142, 0.6566], ["H", "2i", 0.1902, 0.5568, 0.9186], ["H", "2i", 0.2266, 0.6338, 0.5498], ["H", "2i", 0.314, 0.6458, 0.0921], ["H", "2i", 0.3272, 0.2085, 0.4806], ["H", "2i", 0.3679, 0.093, 0.8413], ["H", "2i", 0.4696, 0.7254, 0.3752], ["H", "2i", 0.4939, 0.3864, 0.2652]], "relaxed_in": "r²SCAN+rVV10", "starting_structure": "a measured one from the Crystallography Open Database"}, "ground_state": {"method": "r²SCAN+rVV10", "program": "dft", "energy_above_hull_meV_per_atom": 421, "magnetic_order": "none"}, "notes_on_the_results": {"notes": ["Without the coupling, neither edge is a threefold level that lies clear of the other bands, so no split-off energy is given.", "The remaining notes are on the crystal's structure and ground state.", "Its volume ends 8% smaller than in the measured structure from which it began. The calculation leaves out thermal and zero-point expansion."]}, "run_times": {"this_property": ["r²SCAN single point, 2 runs (40 atoms): 5 s (32 k-points) and 11 s (126 k-points) on 16 vCPUs (AMD EPYC).", "r²SCAN single point with band energies, 3 runs (40 atoms, 32 k-points): from 8 s (bands at 52 k-points) to 16 s (bands at 134 k-points) on 16 vCPUs (AMD EPYC), summing to 32 s.", "r²SCAN+SOC single point with band energies (40 atoms, 32 k-points, with a search for the band edges over many further k-points): 13 s on 16 vCPUs (AMD EPYC).", "Together these used 16 vCPU-minutes."]}}